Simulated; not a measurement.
{"formula": "Ti3Pd4", "space_group": "R-3", "property": "relaxed structure and formation energy", "method": {"name": "r²SCAN", "program": "dft", "known_error": "On alloys and other crystals with few anions or none in our tests, it missed measured formation enthalpies by 0.05 eV per atom and volumes by 1.5% on average. Its competing phases and elements may have used any of our builds. Put on one zero, their energies agreed within 0.13 meV per atom in nine of ten, but about one magnetic run in fifty ended in another state."}, "notes": ["A learned potential took the relaxation's first steps, and DFT finished it. No distortion of lower symmetry was looked for, except any that an order of spins or orbitals brings, so the crystal may be unstable against one.", "The hull is built from a list of measured and predicted phases of these elements, in the same method. Most of those were relaxed by a learned potential and then loosely by DFT, which in a few left the potential's cell as it was.", "In our tests the cohesive energies of 22 transition metals missed by 0.4 eV per atom on average, and a compound carries its elements' errors in proportion.", "The states at the Fermi level are averaged over about 0.1 eV.", "A label such as Pd1 counts that element's sites, in the structure's order.", "The formation energy is relative to ω-Ti (lower in r²SCAN than its usual form) and fcc Pd (ferromagnetic in r²SCAN, unlike the real metal; the moments lower that metal by about 10 meV per Pd atom).", "Our list of phases has no other structure of this formula, so none was compared."], "values": {"formation_energy_eV_per_atom": -0.556, "energy_above_hull_meV_per_atom": 42, "cohesive_energy_eV_per_atom": 4.91, "band_gap_eV": 0.0, "states_at_fermi_level_per_eV_per_atom": 0.8, "unenhanced_sommerfeld_coefficient_mJ_per_K2_per_mol_of_atoms": 1.88, "density_g_per_cm3": 8.69, "volume_Å3_per_atom": 15.54, "magnetic_order": "none", "dimensions_of_bonding": 3, "is_polar": false, "nearest_neighbours_Å": {"Ti–Pd": 2.6, "Pd–Pd": 2.7}, "neighbours": {"Ti": "9 Pd at 2.60 to 2.86 Å and 5 Ti (1 at 3.06, 2 at 3.32 and 2 at 3.38 Å)", "Pd1": "6 Ti at 2.66 Å and 2 Pd at 2.70 Å", "Pd2": "8 Pd (2 at 2.70 and 6 at 3.04 Å) and 6 Ti at 2.86 Å", "Pd3": "7 Ti at 2.60 to 2.85 Å and 4 Pd (1 at 2.77, 2 at 2.83 and 1 at 3.04 Å)"}, "lowest_mixture_of_other_formulas": [{"formula": "Ti2Pd3", "space_group": "Cmcm", "share_of_atoms": 0.893, "formation_energy_eV_per_atom": -0.616, "structure_is_from": "the Materials Project"}, {"formula": "Ti2Pd", "space_group": "I4/mmm", "share_of_atoms": 0.107, "formation_energy_eV_per_atom": -0.453, "structure_is_from": "the Materials Project"}], "energy_above_that_mixture_meV_per_atom": 42}, "structure": {"cell": {"a": 11.82, "c": 5.393}, "sites": [["Ti", "18f", 0.0451, 0.2217, 0.2124], ["Pd", "3a", 0, 0, 0], ["Pd", "3b", 0, 0, 0.5], ["Pd", "18f", 0.0524, 0.2628, 0.6991]], "relaxed_in": "r²SCAN", "before_relaxation": {"source": "a calculated one from the Alexandria database", "space_group": "R-3", "cell": {"a": 11.889, "c": 5.432}, "sites": [["Ti", "18f", 0.046, 0.2228, 0.2097], ["Pd", "3a", 0, 0, 0], ["Pd", "3b", 0, 0, 0.5], ["Pd", "18f", 0.0525, 0.2623, 0.697]]}}, "notes_on_the_results": {"notes": ["The relaxed crystal is itself among the listed phases, one built by analogy.", "No lower state came from starting with parallel or opposed spins."]}, "run_times": {"relaxation_and_ground_state": ["The learned potential PET-MAD, first guess at the structure, which DFT may not use (14 atoms): 7 s on 4 vCPUs (AMD EPYC).", "r²SCAN single point, 3 runs (14 atoms): from 10 s (175 k-points, light settings) to 23 s (54 k-points, spin-polarised) on 4 vCPUs (Intel Xeon), summing to 49 s.", "r²SCAN single point, 9 runs: from 9 s to 58 s (both of those: 14 atoms, 175 k-points, spin-polarised, light settings) on 16 vCPUs (Intel Xeon), summing to 3.5 min.", "r²SCAN relaxation (14 atoms, 175 k-points, 5 steps): 11 s on 16 vCPUs (Intel Xeon).", "r²SCAN single point with band energies (14 atoms, 250 k-points, bands at 192 k-points): 32 s on 16 vCPUs (Intel Xeon).", "Together these used 72 vCPU-minutes."]}}